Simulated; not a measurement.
{"formula": "Ta3Te2Se4", "space_group": "P-6m2", "property": "magnetic moments under pressure", "method": {"name": "r²SCAN+rVV10, from cells of slightly less and more volume with the shape and atoms relaxed, at 0 K", "program": "dft", "known_error": "In our tests of r²SCAN on three strongly magnetic metals, the net moment's fall with pressure was within 12% of the measured one in two of them, but three times too small in YFe₂, and in 29 crystals whose d ln m/d ln V was 1 or more, another meta-GGA found no magnetic order in half, and typically differed by a factor of two in the rest."}, "notes": ["Its molecules, chains or layers are only weakly bound to one another, so the modulus, and any slope per GPa, is rough.", "The values leave out spin–orbit coupling.", "The remaining notes are on the crystal's structure and ground state.", "The magnetic orders were compared without spin–orbit coupling, which is strong on Ta, and can change which is lowest.", "r²SCAN+rVV10 can give a metal moments that are too large, or that the real one lacks, and can choose the wrong order."], "caution": "Some of these results are doubtful; see the notes after them.", "values": {"log_moment_slope_with_log_volume": 0.87, "hydrostatic_bulk_modulus_GPa": 30.6}, "structure": {"cell": {"a": 3.521, "c": 20.684}, "sites": [["Ta", "1a", 0, 0, 0], ["Ta", "2h", "1/3", "2/3", 0.3305], ["Te", "2h", "1/3", "2/3", 0.091], ["Se", "2g", 0, 0, 0.2509], ["Se", "2g", 0, 0, 0.41]], "relaxed_in": "r²SCAN+rVV10", "starting_structure": "a calculated one from the Alexandria database"}, "ground_state": {"method": "r²SCAN+rVV10", "program": "dft", "energy_above_hull_meV_per_atom": 45, "magnetic_order": "ferromagnetic", "kind_of_order_is_decided_in_this_method": false}, "notes_on_the_results": {"notes": ["With 2% less and more volume (steps of 0.02 in ln V), and the shape and atoms relaxed, in the same magnetic order, the pressure changes by +0.69 and −0.54 GPa, which is a bulk modulus of 30.6 GPa. Each 1% of volume changes a by 0.14% and c by 0.73%.", "The integral of the spin density's size, which is 0.28 μB per atom, changes by −2.16% when squeezed and by +1.32% when stretched, so d ln m/d ln V is 0.87. The net moment changes by −0.046 and +0.025 μB per formula unit.", "Its elastic constants didn't settle whether the structure is mechanically stable, and these results are for it with its symmetry kept.", "The remaining notes are on the crystal's structure and ground state.", "The crystal lies 45 meV per atom above another structure of this formula, one from our own calculations in space group C2/m.", "The magnetic order is undecided, since the lowest states are too close to rank with confidence.", "Spin–orbit coupling takes the ground state's density of states at the Fermi level from 0.47 to 0.66 per eV per atom. So large a change may come from a sharp peak, and is then unreliable."]}, "run_times": {"this_property": ["r²SCAN+rVV10 relaxation in a fixed cell, 5 runs (9 atoms, 588 k-points, spin-polarised): from 22 s (1 step) to 46 s (5 steps) on 16 vCPUs (AMD EPYC), summing to 3.0 min."]}}